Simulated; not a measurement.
{"formula": "MgCdTeSe", "space_group": "Cc", "property": "orbital make-up of the electronic states", "method": {"name": "r²SCAN+rVV10, with Löwdin's projections of the states", "program": "our DFT code", "known_error": "In our tests on 61 crystals, our DFT code and VASP agreed within 0.05 eV on a centre and 1 point on a share nine times in ten, but another choice of orbitals often changes a share by 10 to 60% of itself, and typically moves a centre by 0.1 eV, or by 0.3 for an early metal's d and 0.7 for a metal's p."}, "notes": ["Our DFT code projects the states on free atoms' orbitals, made orthogonal by Löwdin's method, and our own script averages over energy, so counts and shares are approximate.", "A shell's centre is the mean energy of the middle 80% of its filled states, over all its element's atoms, and its marks are the means around their 10% and 90% points. Its count includes its share of the bonds, so a formally empty shell has one too.", "In our tests against measurement (in arXiv:1505.05245 and arXiv:2007.11150), r²SCAN put the d states of Zn and Cd 1.6 to 3.2 eV too high.", "Energies are from the valence-band top, and states are counted down to −17 eV. A shell may have gaps between its marks, so its centre is a mean and needn't be a level. Weight in a distant band can pull a mark far out, and the centre too.", "The shares of the highest filled and the lowest empty state are means over any states that are degenerate with them. Those within 0.3 eV can differ, since a flatter band nearby can outweigh that state.", "These states are calculated without spin–orbit coupling, which would split Se 4p and Te 5p.", "The remaining notes are on the crystal's structure and ground state.", "The gap in r²SCAN+rVV10 is typically 20 to 30% too narrow, by our tests.", "With spin–orbit coupling a gap in r²SCAN+rVV10 is usually too narrow, so it needn't be nearer the real one than the gap without."], "caution": "Some of these results are doubtful; see the notes after them.", "structure": {"cell": {"a": 8.828, "b": 8.826, "c": 7.632, "beta": 125.17}, "sites": [["Mg", "4a", 0, 0.1096, 0], ["Cd", "4a", 0.0245, 0.3659, 0.4991], ["Te", "4a", 0.3841, 0.1302, 0.2493], ["Se", "4a", 0.3933, 0.3793, 0.7497]], "relaxed_in": "r²SCAN+rVV10", "starting_structure": "a calculated one from the Open Quantum Materials Database"}, "values": {"filled_shells": {"Cd 4d": {"electrons_per_atom": 10.0, "centre_eV": -7.85, "lower_mark_eV": -8.0, "upper_mark_eV": -7.7}, "Te 5s": {"electrons_per_atom": 1.9, "centre_eV": -10.27, "lower_mark_eV": -10.5, "upper_mark_eV": -8.0}, "Te 5p": {"electrons_per_atom": 5.2, "centre_eV": -1.49, "lower_mark_eV": -3.5, "upper_mark_eV": -0.4}, "Se 4p": {"electrons_per_atom": 5.3, "centre_eV": -2.07, "lower_mark_eV": -3.7, "upper_mark_eV": -0.8}}, "shares_within_0.3_eV_of_the_valence_band_top_percent": {"Te 5p": 65, "Se 4p": 29, "Cd 4d": 2, "the rest": 3}, "shares_within_0.3_eV_of_the_conduction_band_bottom_percent": {"Te 5s": 13, "Te 5p": 6, "Se 4p": 4, "the rest": 77}, "shares_of_the_highest_filled_state_percent": {"Te 5p": 64, "Se 4p": 32, "Cd 4d": 3, "the rest": 2}, "shares_of_the_lowest_empty_state_percent": {"Te 5s": 15, "Te 5p": 2, "Se 4p": 1, "the rest": 82}}, "ground_state": {"method": "r²SCAN+rVV10", "program": "our DFT code", "energy_above_hull_meV_per_atom": 74, "magnetic_order": "none"}, "notes_on_the_results": {"notes": ["The rest of the states lies in shells that aren't named, such as most elements' outer s, or in no orbital, as between the atoms. At the conduction-band bottom it is so large that the named shells are a poor description. Most metals' empty p shells aren't projected on, so their neighbours' counts and shares take in part of that weight."]}, "run_times": {"this_property": ["Our DFT code, r²SCAN+rVV10 single point with density of states (8 atoms, 100 k-points, 900-point k-mesh for the density of states): 47 s on 16 vCPUs (AMD EPYC)."]}}